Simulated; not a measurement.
{"formula": "CdFe2I6Cl2", "space_group": "P-3", "property": "magnetic ground state among collinear orders", "method": {"name": "r²SCAN+U+rVV10 (U = 2.5 eV on Fe)", "program": "dft", "known_error": "On oxides and halides with a U in our tests, it told rightly whether a magnet has a net moment or is an antiferromagnet in 158 of 184, missed measured ordered moments by 0.3 μB on average, and gave an order to 10 of 11 that really have none. Its competing phases and elements may have used any of our builds. Put on one zero, their energies agreed within 0.13 meV per atom in nine of ten, but about one magnetic run in fifty ended in another state."}, "notes": ["The moments are spins alone, and a site's is that within a sphere whose radius is about 0.4 of its atom's shortest bond.", "The values with spin–orbit coupling rest on a further run, with no atom moved and the spins started along c. All the others leave it out.", "In our tests on five chlorides and bromides, the gap in r²SCAN with a U was up to 1.5 eV too narrow.", "With spin–orbit coupling a gap in r²SCAN+U+rVV10 is usually too narrow, so it needn't be nearer the real one than the gap without."], "caution": "Some of these results are doubtful; see the notes after them.", "structure": {"cell": {"a": 7.193, "c": 9.598}, "sites": [["Cd", "1a", 0, 0, 0], ["Fe", "2d", "1/3", "2/3", 0.271], ["I", "6g", 0.0102, 0.3394, 0.8157], ["Cl", "2d", "1/3", "2/3", 0.4949]], "relaxed_in": "r²SCAN+U+rVV10 (U = 2.5 eV on Fe)", "starting_structure": "a calculated one from the Alexandria database"}, "values": {"magnetic_order": "antiferromagnetic", "kind_of_order_is_decided_in_this_method": true, "net_moment_μB_per_formula_unit": 0.0, "site_moments_μB": {"Fe": [3.71, -3.71], "I": [0.1, -0.1], "Cl": [0.18, -0.18]}, "with_spin_orbit": {"sizes_of_spin_moments_μB": {"Fe": 3.69, "Cl": 0.18}}, "without_it_on_the_same_k_points": {"sizes_of_spin_moments_μB": {"Fe": 3.71, "Cl": 0.18}}, "list_of_orders": [{"order": "the ground state's order (spins opposed in 2/3 of the Fe–Fe pairs at 6.06 Å and 2/3 at 6.65 Å)", "energy_meV_per_magnetic_atom": -13.0}, {"order": "spins opposed in 1/3 of the Fe–Fe pairs at 6.06 Å and 2/3 at 6.65 Å", "energy_meV_per_magnetic_atom": -12.5}, {"order": "spins opposed in 2/3 of the Fe–Fe pairs at 6.06 Å and 1/3 at 6.65 Å", "energy_meV_per_magnetic_atom": -11.9}, {"order": "spins opposed in 1/3 of the Fe–Fe pairs at 6.06 Å and 1/3 at 6.65 Å", "energy_meV_per_magnetic_atom": -11.3}, {"order": "spins opposed in all of the Fe–Fe pairs at 6.06 Å and all at 6.65 Å", "energy_meV_per_magnetic_atom": -6.2}, {"order": "parallel spins", "energy_meV_per_magnetic_atom": 0}]}, "ground_state": {"method": "r²SCAN+U+rVV10", "program": "dft", "energy_above_hull_meV_per_atom": 158}, "notes_on_the_results": {"notes": ["By their coarse meshes of k-points, the list's energies can be several meV off.", "Spins are opposed in 2/3 of the Fe–Fe pairs at 6.05 Å and in 2/3 at 6.66 Å. The spins form alternating (110) layers, 3.6 Å apart. With its spins parallel, the net moment is 10.00 μB per formula unit, which counts the spin outside the spheres too.", "This is the lowest state found from nine collinear starts. The list's distances and energies, per Fe, are from rougher runs with fewer k-points, on the structure relaxed from parallel spins. With the two compared states relaxed and with the full k-points, this state lies 13.1 meV per Fe below parallel spins. The list leaves out further states, from −4.8 up.", "In its magnetic order, a distortion shifts atoms by up to 0.02 Å, which is averaged out in the structure that is given.", "The ground state's band edges weren't searched for again with spin–orbit coupling, so its gap with that may be too wide."]}}